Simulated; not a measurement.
{"formula": "BiIrS", "space_group": "P2_13", "property": "vacancy", "of": {"defect": "S vacancy", "charge": 0}, "method": {"name": "r²SCAN supercell, relaxed in a fixed cell", "program": "dft", "known_error": "In 25 pure metals the vacancy's energy was 0.3 eV from the measured one on average and up to 1.1 eV off, and five vacancies other than O's in compounds with a gap were 0.2 to 1.1 eV too low; no alloy or metallic compound was checked, and of magnetic compounds only two oxides, whose O vacancies were 0.3 and 0.9 eV too high."}, "notes": ["It is in a supercell of 72 atoms that repeats every 10.7 Å.", "In the compound the chemical potential of S is at most its element's, and wherever it is lower, the vacancy costs less by as much.", "Only the neutral defect was calculated, though in a crystal with a gap a charged one may cost less.", "The values leave out spin–orbit coupling.", "The remaining notes are on the crystal's structure and ground state.", "Without spin–orbit coupling, the gap in r²SCAN of a compound of Pb, Bi or Po can be far wider than the real one, as it is in PbTe and Bi₂Te₃.", "With spin–orbit coupling a gap in r²SCAN is usually too narrow, so it needn't be nearer the real one than the gap without."], "structure": {"cell": {"a": 6.185}, "sites": [["Bi", "4a", 0.3711, 0.3711, 0.3711], ["Ir", "4a", 0.0217, 0.0217, 0.0217], ["S", "4a", 0.6175, 0.6175, 0.6175]], "relaxed_in": "r²SCAN", "starting_structure": "a calculated one from the Materials Project"}, "values": {"formation_energy_with_its_atom_put_in_its_element_eV": 3.3, "the_same_with_no_atom_moved_eV": 3.77, "element_as": "orthorhombic S₈ (space group Fddd)", "change_of_net_moment_muB": 0.0}, "ground_state": {"method": "r²SCAN", "program": "dft", "energy_above_hull_meV_per_atom": 0, "magnetic_order": "none"}, "notes_on_the_results": {"notes": ["Relaxing moves the nearest atoms: 3 Ir by 0.10 Å outwards; 1 Bi by 0.47 Å inwards.", "The crystal's gap in r²SCAN is 0.96 eV, and the vacancy leaves no level deep in it, and no free electrons or holes. Its empty levels lie down to about 0.2 eV under the conduction band, and its filled levels lie in the valence band or near it, so any electrons that it frees lie that low, which doesn't rule out a deep donor.", "A learned potential (PET-OMat) gave DFT its first guess, and found no other low minimum by pushing the atoms around this vacancy. From the undistorted crystal, DFT reached the same energy."]}, "run_times": {"this_property": ["The learned potential PET-OMat, relaxations of a supercell with a vacancy (71 atoms, 1 defect position): 34 s on 16 vCPUs (AMD EPYC).", "r²SCAN relaxation in a fixed cell, 3 runs (4 k-points): from 31 s (71 atoms, 5 steps) to 39 s (71 atoms, 8 steps) on 16 vCPUs (AMD EPYC), summing to 1.7 min.", "r²SCAN single point, 6 runs (71 atoms): from 19 s (4 k-points) to 64 s (16 k-points) on 16 vCPUs (AMD EPYC), summing to 3.8 min.", "r²SCAN single point, 2 runs (12 atoms): 9 s (24 k-points) and 32 s (96 k-points) on 4 vCPUs (AMD EPYC).", "Together these used 99 vCPU-minutes.", "Its runs, timed or not, include those on the perfect crystal, but not any shared ones behind its element's energy."]}}